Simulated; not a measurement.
{"formula": "Ti3VO8", "space_group": "C222", "property": "Bader charges", "method": {"name": "r²SCAN+U (U = 1.4 eV on Ti and 1 eV on V), with Bader's analysis of the density", "program": "our DFT code", "known_error": "In our tests on over 100 crystals, our DFT code's and VASP's mean charges of an element differed by 0.01 e in the median, and by about 0.3 e at most, in perchlorates, where our DFT code's match a calculation with all the electrons."}, "notes": ["Sites are numbered by element in the order of the structure's list, and are given only where an element's atoms differ by 0.05 e or more.", "A Bader charge is not an oxidation state: in a salt it's usually smaller, and in an alloy it also counts how the atoms share the space.", "Our own script averages the atoms' charges, and gives any maximum of the density on a bond between two like atoms of a non-metal or metalloid to those atoms.", "The remaining notes are on the crystal's structure and ground state.", "r²SCAN+U can choose the wrong magnetic order, or give one to a crystal that really has none.", "A U can give moments to a compound with one d electron that really has none, as it does the metal SrVO₃, and VO₂, whose ions really pair."], "caution": "The crystal's structure or ground state is in some doubt; see the notes after the results.", "structure": {"cell": {"a": 5.329, "b": 9.01, "c": 5.727}, "sites": [["Ti", "2a", 0, 0, 0], ["Ti", "4k", 0.25, 0.25, 0.7541], ["V", "2d", 0, 0, 0.5], ["O", "4g", 0, 0.2217, 0], ["O", "4h", 0, 0.2113, 0.5], ["O", "8l", 0.2388, 0.0347, 0.7508]], "relaxed_in": "r²SCAN+U (U = 1.4 eV on Ti and 1 eV on V)", "starting_structure": "a calculated one from the Alexandria database"}, "values": {"mean_charges_e": {"Ti": 2.39, "V": 2.18, "O": -1.17}, "charges_of_unlike_sites_e": {"Ti1": 2.33, "Ti2": 2.42}, "mean_basin_volumes_Å3": {"Ti": 6.9, "V": 6.9, "O": 13.7}}, "ground_state": {"method": "r²SCAN+U", "program": "our DFT code", "energy_above_hull_meV_per_atom": 107, "magnetic_order": "ferromagnetic", "kind_of_order_is_decided_in_this_method": false}, "notes_on_the_results": {"notes": ["The remaining notes are on the crystal's structure and ground state.", "The magnetic order is undecided, since the lowest states are too close to rank with confidence.", "The gap depends on the order: in r²SCAN+U and on the same k-points, another state, with opposed spins and no net moment, has a gap that is 0.09 eV wider."]}, "run_times": {"this_property": ["Our DFT code, r²SCAN+U single point with Bader charges (12 atoms, 288 k-points, spin-polarised): 58 s on 4 vCPUs (AMD EPYC)."]}}